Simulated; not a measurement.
{"formula": "NaBa3TaO6", "space_group": "R-3c", "property": "dielectric response", "method": {"name": "r²SCAN perturbation theory, at 0 K", "program": "dft", "known_error": "In our tests against measurements, in r²SCAN, electronic permittivities under 5, in transition metals' compounds, were typically 10% off (4 crystals), and static ones under 20 were 4% off (85, mostly measured at room temperature)."}, "notes": ["The indices and the reflectance, at normal incidence, hold well below the gap and above the vibrations, and the polarisability is by Clausius and Mossotti's relation. A single permittivity is a mean over directions, and the single index and the reflectance follow from the mean electronic permittivity. The principal indices are listed lowest first, and the birefringence is their spread.", "Tensors have x along a and y in the plane of a and b, and a Born tensor is that of the atom at its site's listed position, with a row for each direction of the field.", "The listed frequencies are harmonic, at Γ and transverse, with each degenerate set given once. Stability away from Γ wasn't calculated.", "The values leave out spin–orbit coupling.", "The remaining notes are on the crystal's structure and ground state.", "In a wide-gap oxide of Ti, V, Nb, Ta, Mo or W, the gap in r²SCAN is typically 0 to 15% below the measured edge of absorption, by our tests."], "structure": {"cell": {"a": 10.296, "c": 11.936}, "sites": [["Na", "6a", 0, 0, 0.25], ["Ba", "18e", 0.3513, 0, 0.25], ["Ta", "6b", 0, 0, 0], ["O", "36f", 0.0202, 0.1683, 0.4021]], "relaxed_in": "r²SCAN", "starting_structure": "a calculated one from the Materials Project"}, "values": {"static_permittivity": 19.9, "electronic_permittivity": 3.87, "ionic_permittivity": 16.0, "refractive_index": 1.97, "principal_refractive_indices": [1.931, 1.986, 1.986], "birefringence": 0.055, "reflectance_below_the_gap": 0.106, "electronic_polarisability_Å3_per_formula_unit": 21.3, "static_permittivity_tensor": [[22.4, 0, 0], [0, 22.4, 0], [0, 0, 14.8]], "electronic_permittivity_tensor": [[3.95, 0, 0], [0, 3.95, 0], [0, 0, 3.73]], "born_charges_e": [{"site": "Na", "mean": 1.01, "tensor": [[0.85, 0, 0], [0, 0.85, 0], [0, 0, 1.35]]}, {"site": "Ba", "mean": 2.74, "tensor": [[2.7, 0, 0], [0, 2.96, 0.48], [0, 0.49, 2.57]]}, {"site": "Ta", "mean": 6.2, "tensor": [[6.45, -0.01, 0], [0.01, 6.45, 0], [0, 0, 5.72]]}, {"site": "O", "mean": -2.58, "tensor": [[-2.25, 0.48, -0.46], [0.47, -3.01, 0.96], [-0.41, 0.89, -2.46]]}], "infrared_active_frequencies_cm-1": [75, 76, 99, 121, 139, 148, 172, 207, 253, 266, 272, 281, 315, 339, 433, 443, 486], "permittivity_that_each_adds": [0.33, 0.09, 0.03, 0.76, 3.55, 3.87, 0.02, 0.1, 0.0, 1.76, 0.54, 3.04, 0.59, 0.34, 0.02, 0.37, 0.54], "other_optical_frequencies_cm-1": [84, 89, 94, 97, 111, 122, 141, 144, 148, 176, 180, 194, 206, 250, 274, 368, 372, 379, 391, 415, 487, 496, 533, 697, 697], "highest_polar_longitudinal_frequency_cm-1": 602}, "ground_state": {"method": "r²SCAN", "program": "dft", "energy_above_hull_meV_per_atom": 0, "magnetic_order": "none"}, "notes_on_the_results": {"notes": ["Of the 16.0 that the ions add to the mean permittivity, 3.87 comes from the vibration at 148 cm⁻¹ (kinetic energy 32% Ba, 30% O, 24% Na and 14% Ta), 3.55 from that at 139 cm⁻¹ (52% Ta, 25% O and 22% Ba) and 3.04 from that at 281 cm⁻¹ (54% O and 34% Ta). The lowest vibration that adds 0.1 or more is at 75 cm⁻¹ (90% Ba), and adds 0.33. The polar vibrations' mean frequency, weighted by what each adds and taken over inverse squares, is 166 cm⁻¹.", "The lowest optical vibration's kinetic energy is 90% Ba, and the highest one's 100% O.", "The structure's symmetry forbids piezoelectricity."]}, "run_times": {"this_property": ["r²SCAN DFPT Γ-point phonons, permittivity and Born charges with their ground state (22 atoms, 32 k-points, further k-points of its own for the field's response): 48 s on 16 vCPUs (AMD EPYC)."]}}